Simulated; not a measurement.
{"formula": "CdAlSbS", "space_group": "R3m", "property": "second-order optical susceptibility", "method": {"name": "r²SCAN perturbation theory to third order, for the electrons at low frequency with the ions held, on the structure from r²SCAN+rVV10", "program": "The DFT code, with our own scripts for the figures over directions", "known_error": "The error of these figures isn't known, since our tests against measurement counted no such run."}, "notes": ["The response has local fields but no excitons, and keeps r²SCAN's own gap, which is about 0.7 eV on its k-mesh, though a mesh can miss the band edges.", "The values leave out spin–orbit coupling.", "The remaining notes are on the crystal's structure and ground state.", "Without spin–orbit coupling, a narrow gap in r²SCAN+rVV10 of a compound of Sb, Te, Hg or Tl can be too wide as well as too narrow.", "With spin–orbit coupling a gap in r²SCAN+rVV10 is usually too narrow, so it needn't be nearer the real one than the gap without."], "caution": "Some of these results are doubtful; see the notes after them.", "values": {"powder_d_pm_per_V": null, "largest_d_with_pump_and_harmonic_polarised_alike_pm_per_V": null}, "structure": {"cell": {"a": 4.267, "c": 20.548}, "sites": [["Cd", "3a", 0, 0, 0], ["Al", "3a", 0, 0, 0.4883], ["Sb", "3a", 0, 0, 0.8657], ["S", "3a", 0, 0, 0.3769]], "relaxed_in": "r²SCAN+rVV10", "starting_structure": "a calculated one, made by putting other elements into a structure from the Materials Project or the Crystallography Open Database and relaxing it with the learned potential PET-OMat"}, "ground_state": {"method": "r²SCAN+rVV10", "program": "dft", "energy_above_hull_meV_per_atom": 36, "magnetic_order": "none"}, "notes_on_the_results": {"notes": ["This run failed a check, so its figures are only in these notes, as calculated, and aren't given as values. In r²SCAN+rVV10 the least direct gap is only 0.64 eV, under our limit of 0.7 eV, below which a response of third order depends strongly on the gap, and may not be converged.", "d = χ⁽²⁾/2 in pm/V, with x along a and z along c: d₂₂ = +40.3, d₃₁ = +39.7, d₃₃ = −17.2, and symmetry gives the rest.", "Kurtz and Perry's root mean square over orientations, as for a powder, is 46.6 pm/V. With the pump and its harmonic polarised alike, d reaches 70.0 pm/V, at θ = 65° from z and φ = −30° from x.", "The electrons' refractive index at low frequency is 2.773 for light polarised across c and 2.732 along it. Miller's ratio, the powder's d over the cube of the mean susceptibility of 6.61, is 0.161 pm/V. The run bounds its own numerical error at 0.01 pm/V in an entry of d."]}, "run_times": {"this_property": ["r²SCAN DFPT Raman tensors and χ⁽²⁾ with their ground state (4 atoms, 6×6×6 k-mesh, 14×14×14 k-mesh for the density and further k-points of its own for the field's response): 6.7 min on 16 vCPUs (AMD EPYC)."]}}